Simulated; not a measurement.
{"formula": "Mg3Pd2Zn2Ga4", "space_group": "P-3m1", "property": "plasma frequency and Fermi velocity", "method": {"name": "r²SCAN", "program": "The DFT code and BoltzTraP2 26.3.1", "known_error": "In our tests on 28 metals, its plasma frequencies missed the measured ones by 13% in the median and were mostly too high, most of all in the magnets Fe and FeSn, at 1.7 and 2.6 times the measured."}, "notes": ["BoltzTraP2 interpolated the bands from 303 irreducible k-points. The sums over the Fermi surface are at 300 K, without spin–orbit coupling. The plasma frequency is Drude's, unscreened. All electrons are taken to have one mean free path λ, which isn't calculated. Correlations that make electrons heavier are left out."], "values": {"plasma_frequency_eV": 6.38, "rms_fermi_velocity_1e5_m_per_s": 9.54, "resistivity_times_mean_free_path_1e-16_ohm_m2": 12.0, "lowest_plasma_frequency_eV": 5.93, "highest_plasma_frequency_eV": 6.59, "resistivity_times_mean_free_path_along_best_axis_1e-16_ohm_m2": 11.4, "resistivity_times_mean_free_path_along_worst_axis_1e-16_ohm_m2": 13.4}, "structure": {"cell": {"a": 4.368, "c": 11.54}, "sites": [["Mg", "1a", 0, 0, 0], ["Mg", "2c", 0, 0, 0.2594], ["Pd", "2d", "1/3", "2/3", 0.1321], ["Zn", "2d", "1/3", "2/3", 0.5855], ["Ga", "2d", "1/3", "2/3", 0.3614], ["Ga", "2d", "1/3", "2/3", 0.8843]], "relaxed_in": "r²SCAN", "starting_structure": "a calculated one from the Alexandria database"}, "ground_state": {"method": "r²SCAN", "program": "dft", "energy_above_hull_meV_per_atom": 75, "magnetic_order": "none"}, "notes_on_the_results": {"notes": ["The plasma frequency is 6.59 eV in the ab plane and 5.93 along c, with a root mean square of 6.38. On their own k-mesh, these sums have 0.30 states per eV and atom at the Fermi level.", "The resistivity times λ is 11.4 × 10⁻¹⁶ Ω m² in the ab plane and 13.4 along c, with a harmonic mean of 12.0."]}, "run_times": {"this_property": ["r²SCAN single point with band energies (11 atoms, 243 k-points, bands at 54 k-points): 20 s on 4 vCPUs (AMD EPYC).", "r²SCAN single point with band energies, 4 runs (11 atoms, 243 k-points): from 7 s (bands at 303 k-points) to 15 s (bands at 320 k-points) on 16 vCPUs (AMD EPYC), summing to 46 s.", "BoltzTraP2, band interpolation and Boltzmann transport, 3 runs (11 atoms, 9 bands): from 16 s (119 irreducible k-points) to 17 s (54 irreducible k-points) on 4 vCPUs (Intel Xeon), summing to 49 s.", "Together these used 17 vCPU-minutes."]}}